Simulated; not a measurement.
{"formula": "BeSiP2", "space_group": "I-42d", "property": "point defect", "of": {"defect": "Be vacancy"}, "method": {"name": "HSE06 supercell at one k-point, with the atoms held where r²SCAN left them after a search in PBEsol, and corrected for its size", "program": "VASP 6.6.1, with our DFT code for the band gap and the permittivities, and pydefect 0.10.1 for the correction"}, "notes": ["Charges from +2 to −2 were calculated, in a supercell of 48 atoms whose images lie 9.6 Å apart. There, at one mean-value k-point, away from Γ, VASP relaxed 24 defect structures with PBEsol, and then, with r²SCAN, the best at each charge that the defect held. A relaxation stops, often at its first step in the second functional, once it is predicted to gain under 4 meV more in the first or 8 meV in the second, and that gain is counted. One that runs out of steps may have up to 50 meV left. The size correction (after Kumagai and Oba) uses a static permittivity of 9.7 to 10.1 by axis.", "At a charge of 0 or above, the vacancy's holes can bond the anions around it in many ways. So further starting structures brought those anions together, or moved one towards the empty site. The most promising new structures, if any, were also relaxed in r²SCAN, and count where it finds them clearly lower. A still lower one isn't ruled out.", "The remaining notes are on the crystal's structure and ground state.", "The gap in r²SCAN is typically 20 to 30% too narrow, by our tests."], "caution": "Some of these results are doubtful; see the notes after them.", "values": {"host_band_gap_eV": 1.87, "stable_charges": [2, 0, -1, -2], "further_charges_may_be_stable": true, "transition_levels": [{"charges": "+2/0", "above_valence_band_eV": 0.36, "below_conduction_band_eV": 1.51}, {"charges": "0/-1", "above_valence_band_eV": 0.61, "below_conduction_band_eV": 1.27}, {"charges": "-1/-2", "above_valence_band_eV": 1.08, "below_conduction_band_eV": 0.79}]}, "structure": {"cell": {"a": 5.117, "c": 10.201}, "sites": [["Be", "4a", 0, 0, 0], ["Si", "4b", 0, 0, 0.5], ["P", "8d", 0.2367, 0.25, 0.125]], "relaxed_in": "r²SCAN", "starting_structure": "a calculated one from the Alexandria database"}, "ground_state": {"method": "r²SCAN", "program": "our DFT code", "energy_above_hull_meV_per_atom": 0, "magnetic_order": "none"}, "notes_on_the_results": {"notes": ["VASP then ran HSE06 on five of the defect's structures and on the perfect cell, with the atoms held. Those are the states that were stable in r²SCAN or might become so, and the hybrid hasn't tested any other charge. The valence-band top is the perfect cell's highest level, moved by r²SCAN's step from its k-point to the true top, and the gap of 1.9 eV is HSE06's by our DFT code.", "As the Fermi level rises through the gap, the defect's charge goes from +2 to 0, then −1, then −2. (+2/0) lies 0.36 eV above the valence-band top and 1.51 eV below the conduction-band bottom. It takes more than one electron at once (negative U), and there the charge +1 lies 0.41 eV higher. (0/−1) lies 0.61 eV above the valence-band top and 1.27 eV below the conduction-band bottom. (−1/−2) lies 1.08 eV above the valence-band top and 0.79 eV below the conduction-band bottom.", "Counting from the valence-band top, the study from r²SCAN's energies, in the same gap, has (+2/−1) at 0.39 eV; (−1/−2) at 1.20 eV. Not all of that study's levels are settled.", "At a charge of −2, its 4 nearest P (at first 2.17 Å away) move about 0.05 Å inwards. At a charge of −1, with one unpaired electron and 55% of the atoms' spin on two P, its 4 nearest P (at first 2.17 Å away) move about 0.05 Å inwards. At a charge of 0, with two unpaired electrons and 59% of the atoms' spin on three P, its 4 nearest P (at first 2.17 Å away) move by under 0.05 Å on average. At a charge of +2, one P atom nearby moves 2.1 Å, into the empty site, and then has 3 P at 2.23 to 2.26 Å.", "At a charge of 0 a carrier has a wide orbital, which in so small a cell gains up to 0.16 eV too much by exchange with itself, so it may be bound that much less.", "Each charge's spin was chosen at a k-point that splits degenerate levels, and in PBEsol unless another came close there, so a higher one may be the true one. At a charge of +2 it has in effect become P on Be's site beside a vacancy of P. No barrier to that change was calculated, so a plain vacancy may persist, with other levels. Only the nearest neighbours are listed, so longer bonds may be left out.", "The study in r²SCAN has these doubts, which the hybrid hasn't tested. With the Fermi level at the valence-band top, Si on Be's site and a distant vacancy of Si together cost 1.4 eV less, so there this vacancy may turn into such a pair."], "on_the_method": {"known_error": "This sort of defect wasn't checked systematically, but donors' levels deeper than 0.1 eV were 0.3 eV from measured ones on average, and anion vacancies' 0.5 eV."}}, "run_times": {"this_property": ["Our DFT code, r²SCAN single point (8 atoms, 75 k-points): 4 s on 4 vCPUs (Intel Xeon 6975P-C).", "Our DFT code, HSE06 single point with band energies (8 atoms, 147 k-points, bands at 2 k-points): 4.2 min on 16 vCPUs (Intel Xeon).", "Our DFT code, r²SCAN single point with band energies (8 atoms, 147 k-points, bands at 4 k-points): 6 s on 4 vCPUs (Intel Xeon).", "Our DFT code, r²SCAN DFPT Γ-point phonons, permittivity and Born charges with their ground state (8 atoms, 200 k-points, 600-point k-mesh for the density and further k-points of its own for the field's response): 17 s on 16 vCPUs (AMD EPYC).", "pydefect, finite-size charge corrections, 25 runs: 1 to 3 s each on 4 vCPUs (AMD EPYC), summing to 54 s.", "Its runs, timed or not, include those on the perfect crystal, and the semilocal search for the defect's structures."]}}